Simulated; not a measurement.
{"formula": "BaCePb", "space_group": "P4/nmm", "property": "magnetic ground state among collinear orders", "method": {"name": "r²SCAN", "program": "dft", "known_error": "On compounds of Ce, Yb and the actinides in our tests, it told rightly whether a magnet has a net moment or is an antiferromagnet in 29 of 41, and gave moments to 30 of 43 that have no magnetic order. Its competing phases and elements may have used any of our builds. Put on one zero, their energies agreed within 0.13 meV per atom in nine of ten, but about one magnetic run in fifty ended in another state."}, "notes": ["The moments are spins alone, and a site's is that within a sphere whose radius is about 0.4 of its atom's shortest bond.", "The values with spin–orbit coupling rest on a further run, with no atom moved and the spins started along c. All the others leave it out. A small change in Ce's spin doesn't show that the coupling matters little.", "The polarisation is averaged over about 0.1 eV.", "r²SCAN leaves the 4f electron of trivalent Ce at the Fermi level, which can make an insulator a metal. A partly filled 4f shell has several states in r²SCAN, and a calculation can end in one that is up to 0.1 eV per atom above the lowest.", "r²SCAN can give a metal moments that are too large, or that the real one lacks, and can choose the wrong order.", "The moment on Ce is the spin alone, without the orbital moment, which opposes the spin and is usually larger."], "caution": "Some of these results are doubtful; see the notes after them.", "structure": {"origin_choice": 2, "cell": {"a": 5.099, "c": 9.229}, "sites": [["Ba", "2c", 0.25, 0.25, 0.3574], ["Ce", "2a", 0.75, 0.25, 0], ["Pb", "2c", 0.25, 0.25, 0.7569]], "relaxed_in": "r²SCAN", "starting_structure": "a calculated one from the Open Quantum Materials Database"}, "values": {"magnetic_order": "ferromagnetic", "kind_of_order_is_decided_in_this_method": false, "net_moment_μB_per_formula_unit": 2.03, "magnetisation_T": 0.2, "site_moments_μB": {"Ba": 0.06, "Ce": 1.46, "Pb": -0.06}, "spin_polarisation_at_fermi_level_percent": 85, "with_spin_orbit": {"sizes_of_spin_moments_μB": {"Ce": 1.46}, "net_spin_moment_μB_per_formula_unit": 2.06}, "without_it_on_the_same_k_points": {"sizes_of_spin_moments_μB": {"Ce": 1.46}, "net_spin_moment_μB_per_formula_unit": 2.04}, "list_of_orders_from_another_structure_or_filling": [{"order": "spins opposed in half of the Ce–Ce pairs at 3.62 Å, half at 5.12 Å and all at 9.08 Å", "energy_meV_per_magnetic_atom": -34}, {"order": "spins opposed in half of the Ce–Ce pairs at 3.62 Å, half at 5.12 Å and none at 9.08 Å", "energy_meV_per_magnetic_atom": -33}, {"order": "spins opposed in none of the Ce–Ce pairs at 3.62 Å, none at 5.12 Å and all at 9.08 Å", "energy_meV_per_magnetic_atom": -25}, {"order": "parallel spins", "energy_meV_per_magnetic_atom": 0}, {"order": "spins opposed in all of the Ce–Ce pairs at 3.62 Å, none at 5.12 Å and all at 9.08 Å (0.5 to 1.4 μB on Ce)", "energy_meV_per_magnetic_atom": 97}]}, "ground_state": {"method": "r²SCAN", "program": "dft", "energy_above_hull_meV_per_atom": 15}, "notes_on_the_results": {"notes": ["By their coarse meshes of k-points, the list's energies can be several meV off.", "The magnetic order is undecided, since an order that lay near or below parallel spins in rougher runs has no final run on this structure. The values are for the lowest that has one.", "This is the lowest state found from nine collinear starts. The list's distances and energies, per Ce, are from rougher runs with fewer k-points, on the structure to which parallel spins first relaxed. With the two compared states relaxed and with the full k-points, the best other state lies 67 meV per Ce higher. The list leaves out further states, from +98 up.", "In our runs on such 4f spins, the parallel order and the best opposed one mostly lie within a few meV, so a difference this large probably comes from another filling of the 4f orbitals. So the order is in doubt.", "Parallel spins gain 112 meV per Ce by a distortion that changes the crystal's symmetry, to which an opposed order led. Much of that gain may come from another filling of the f orbitals, and not from the atoms' moves.", "A distortion to a lower symmetry strains the crystal by up to 0.4% and shifts atoms by up to 0.02 Å, which is averaged out in the structure that is given.", "Another order, which lay 33 meV per Ce below parallel spins in the rougher runs, has no final run on this state's structure. So their lead may be smaller.", "The list is from before parallel spins gained 112 meV per Ce, so its differences hold much of that gain, and aren't couplings of the spins."]}}